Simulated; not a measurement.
{"subject": "A step of wet etching: the Si–O bond of SiF₃–OSiF₃, attacked in water by HF, with 3 further water molecules", "context": "The cluster is a free molecule that stands for one site of SiO₂, with no lattice to hold it. The etchant is met in dilute HF. Clusters and etchants are crossed systematically, so this needn't be a workable etch, and one step's rate isn't a film's etch rate.", "cluster_smiles": "F[Si](F)(F)[O:2][Si:1](F)(F)F", "etchant_smiles": "[FH:3]", "numbered_atoms": "1 is the centre, 2 leaves it, and 3 or an atom like it attacks. Protons on N, O, S and halogens are free to move, so the names are of the starting forms.", "total_charge": 0, "method": {"search": "A learned potential (OrbMol-v2), with a correction for the solvent that we fitted to DFT, searched at random for the complexes, intermediates and saddles, with protons passing directly or by way of the other molecules. It kept only paths on which the named etchant breaks the named bond, though a water may bind the centre too, and which leave the cluster's other bonds whole. So an attack by another of the molecules, on another bond or on a capping group may be faster. Most of that search ran on a quicker network that we taught to copy the potential, which then refined the lowest. All structures are closed shells, so no path by way of radicals, or of the solid's own electrons and holes, was searched.", "structures_and_vibrations": "B3LYP-D4 in PySCF, in a C-PCM continuum of water with SMD's radii (but at least 2 Å for metals), then converged the lowest candidates, followed each saddle downhill to both its ends by relaxations in short steps, and gave the vibrations, by differences of its forces. Its basis is def2-SVP on H to F, and def2-TZVP on heavier atoms without the main groups' f functions, with diffuse functions on N, chalcogens and halogens. Every structure, vibration and energy here is from DFT or beyond. ", "energies": "Final energies are single points by PySCF, in the def2-TZVPD basis with density fitting, in SMD's continuum of water at 25 °C, with SMD18's radii for Br and I and at least 2 Å for each metal. Elements past Kr have def2's scalar-relativistic core potentials, and there is no other relativity, no spin–orbit coupling and no counterpoise correction. The second continuum is C-PCM, with 1.2 times the van der Waals radii (1.32 Å for H, and at least 2.4 Å for metals) and no surface tensions. The values in a vacuum are on the same structures. There most ions with two or more negative charges don't bind their last electrons, which only the basis holds in. CCSD(T) is a composite estimate of its basis limit in a vacuum, with ωB97M-V's solvation energy added: Hartree–Fock in quadruple zeta, MP2's correlation extrapolated from triple and quadruple zeta (both by PySCF), and Psi4's DLPNO-CCSD(T) less its local MP2 in triple zeta, with its normal cut-offs, but for a tight one on pairs and looser ones on triples. The bases are jun-cc-pV(n+d)Z for H, B to F and Al to Cl, cc-pwCVnZ for the d block, and aug-cc-pwCVnZ less its highest diffuse shell for the heavier p block, with core potentials from Cu on. The d block's outer cores and the heavier p block's d shells are correlated, and other cores are frozen. On 14 small reactions of ours, the local approximation was 0.014 eV (0.6% of their mean size) from canonical CCSD(T) on average, and at most 0.04 eV (3%), and bound every complex a little too weakly.", "charges_and_bond_orders": "Charges, Wiberg's bond orders (both in intrinsic atomic orbitals) and frontier levels are ωB97M-V's in SMD. Atoms are numbered by their lines in that point's own structure, and angles are in degrees.", "free_energies": "A free energy adds to each method's energy the zero-point and thermal terms of a rigid rotor and harmonic oscillator, with Grimme's free-rotor entropy for soft modes, at 1 mol/L. Each state is the lowest arrangement that was found for it, with no symmetry number or entropy of conformers, so values are for one bond. Changes of conformer and of hydrogen bonds, the moves of protons away from an intermediate's centre or within the reactants' and products' complexes, and a metal's uptake of water are all taken to be fast.", "barriers_and_rates": "The barrier is the largest rise in free energy along the path, from the separate reactants, their complex, or any intermediate that is reached before that rise's top. B3LYP-D4, with estimated thermal terms, judges which minima off the path are so reached. But where such a minimum seemed deep enough to raise the barrier, and its way in lay within about 30 kJ/mol of that top, ωB97M-V at 25 °C settles it for all methods. Every method's barrier is along the path that is lowest by ωB97M-V, which needn't be its own lowest. Rates are Eyring's, with no tunnelling or recrossing. The continuum is that of pure water at 25 °C at every temperature, which is a rough stand-in for a hot or concentrated bath, and its own entropy is counted in the energy. Bringing molecules together costs a gas's entropy here, so a barrier from the separate reactants probably grows too fast with temperature, by roughly 15 kJ/mol in 100 K, and these rates give no reliable activation energy."}, "known_errors": "These calculations missed their check against measurements, in every method. On 31 measured rates of molecules in water, ωB97M-V's barriers are 13 kJ/mol (17%) off on average, which is over a hundredfold in rate. It orders 49 of 53 clearly different pairs of molecules' rates rightly, but its differences are about as far off as the measured ones are large. Against 19 etch rates of Si, Ge and their compounds, each taken as one site's barrier, it's 27 kJ/mol (30%) off, and orders only 16 of 21 clear pairs rightly, so it doesn't predict selectivities. Its 22 activation energies are 30 kJ/mol (51%) too low on average. No molecule tested an oxidation, fluoride's attack on Si, or any bond of Si or Ge but Si–O, and nothing tested HfO₂, ZrO₂, a low-k film or any III–V compound but AlN. For Si–O bonds, ωB97M-V's barriers are 13 kJ/mol (19%) too high on average for four methylsiloxanes with H₃O⁺ and OH⁻, but 30 (30%) too low against six etch rates of silica. In our own tests, three new searches in place of the one, with an earlier and less thorough way of following them up, moved 102 barriers by 4 kJ/mol (6%) on average, 13 of them by over 10, and by at most 26. Converging and vibrating the structures again in a triple-zeta basis on every atom moved 21 smaller cases' barriers by 1.2 kJ/mol (1.4%) on average, and by at most 4. The forces leave out the grid's response. Adding it, on a finer grid, moved 34 structures' free energies by 0.3 kJ/mol on average (0.4% of a typical barrier), and by at most 3.", "separate_reactants": {"about": "The zero of every level is the cluster alone at 1 mol/L, and the etchant together with its waters at 1 mol/L, each in the continuum.", "cluster": {"centre": "Si6", "centre's_charge": 2.19, "centre's_neighbours": [{"atoms": "Si6–O5", "group": "O(Si), which leaves", "length_ang": 1.591, "bond_order": 0.72, "charge": -1.03, "hydrogen_bonds_accepted": 0}, {"atoms": "Si6–F7", "group": "F", "length_ang": 1.576, "bond_order": 0.68, "charge": -0.56, "hydrogen_bonds_accepted": 0, "angle_from_the_leaving_atom": 111}, {"atoms": "Si6–F8", "group": "F", "length_ang": 1.577, "bond_order": 0.68, "charge": -0.56, "hydrogen_bonds_accepted": 0, "angle_from_the_leaving_atom": 111}, {"atoms": "Si6–F9", "group": "F", "length_ang": 1.577, "bond_order": 0.68, "charge": -0.56, "hydrogen_bonds_accepted": 0, "angle_from_the_leaving_atom": 111}], "highest_filled_eV": -14.073, "lowest_empty_eV": 0.413}, "etchant_with_its_waters": {"molecules": "HF + 3 H₂O", "highest_filled_eV": -11.694}}, "mechanism": "associative: the centre takes a new group, and the bond breaks afterwards", "lowest_path_found": [{"point": "the reactants' complex", "molecules": "Si₂OF₆ + HF + 3 H₂O", "free_energy_at_25_C_kJ_per_mol": {"ωB97M-V": 20.7, "PBE0-D3(BJ)": 29.0, "r²SCAN-D4": 18.7, "LC-ωPBE-D3(BJ)": 27.7, "ωB97M-V in C-PCM": 24.5}, "energy_without_thermal_terms_by_ωB97M-V_kJ_per_mol": -31.8, "centre": "Si6", "centre's_charge": 2.15, "centre's_neighbours": [{"atoms": "Si6–O5", "group": "O(Si), which leaves", "length_ang": 1.592, "bond_order": 0.73, "charge": -1.02, "hydrogen_bonds_accepted": 0}, {"atoms": "Si6–F7", "group": "F", "length_ang": 1.578, "bond_order": 0.67, "charge": -0.56, "hydrogen_bonds_accepted": 0, "angle_from_the_leaving_atom": 114}, {"atoms": "Si6–F8", "group": "F", "length_ang": 1.586, "bond_order": 0.66, "charge": -0.57, "hydrogen_bonds_accepted": 0, "angle_from_the_leaving_atom": 107}, {"atoms": "Si6–F9", "group": "F", "length_ang": 1.578, "bond_order": 0.67, "charge": -0.56, "hydrogen_bonds_accepted": 0, "angle_from_the_leaving_atom": 114}]}, {"point": "saddle 1", "what": "Between the two ends of its descents, Si6–F10 forms, H14 moves from F10 to O11 and H16 moves from O11 to O12.", "unstable_mode_per_cm": "164i", "that_mode_mostly_changes": ["Si6–F10", "O11–H14", "F10–H14"], "free_energy_at_25_C_kJ_per_mol": {"ωB97M-V": 22.7, "PBE0-D3(BJ)": 30.9, "r²SCAN-D4": 17.8, "LC-ωPBE-D3(BJ)": 28.9, "ωB97M-V in C-PCM": 29.0}, "energy_without_thermal_terms_by_ωB97M-V_kJ_per_mol": -30.2, "centre": "Si6", "centre's_charge": 2.12, "centre's_neighbours": [{"atoms": "Si6–O5", "group": "O(Si), which leaves", "length_ang": 1.607, "bond_order": 0.71, "charge": -1.01, "hydrogen_bonds_accepted": 0}, {"atoms": "Si6–F7", "group": "F", "length_ang": 1.584, "bond_order": 0.66, "charge": -0.56, "hydrogen_bonds_accepted": 0, "angle_from_the_leaving_atom": 117}, {"atoms": "Si6–F8", "group": "F", "length_ang": 1.601, "bond_order": 0.63, "charge": -0.58, "hydrogen_bonds_accepted": 0, "angle_from_the_leaving_atom": 103}, {"atoms": "Si6–F9", "group": "F", "length_ang": 1.584, "bond_order": 0.66, "charge": -0.56, "hydrogen_bonds_accepted": 0, "angle_from_the_leaving_atom": 117}, {"atoms": "Si6–F10", "group": "F", "length_ang": 2.391, "bond_order": 0.15, "charge": -0.59, "hydrogen_bonds_accepted": 1, "angle_from_the_leaving_atom": 78}], "other_changing_bonds": [{"atoms": "F10–H14", "length_ang": 1.147, "bond_order": 0.4}, {"atoms": "O11–H14", "length_ang": 1.2, "bond_order": 0.42}]}, {"point": "intermediate 1", "what": "an adduct", "molecules": "Si₂OF₇⁻ + H₃O⁺ + 2 H₂O", "free_energy_at_25_C_kJ_per_mol": {"ωB97M-V": -15.6, "PBE0-D3(BJ)": -11.6, "r²SCAN-D4": -19.7, "LC-ωPBE-D3(BJ)": -14.8, "ωB97M-V in C-PCM": 2.8}, "energy_without_thermal_terms_by_ωB97M-V_kJ_per_mol": -79.4, "centre": "Si6", "centre's_charge": 2.07, "centre's_neighbours": [{"atoms": "Si6–O5", "group": "O(Si), which leaves", "length_ang": 1.669, "bond_order": 0.63, "charge": -1.02, "hydrogen_bonds_accepted": 0}, {"atoms": "Si6–F7", "group": "F", "length_ang": 1.624, "bond_order": 0.62, "charge": -0.59, "hydrogen_bonds_accepted": 0, "angle_from_the_leaving_atom": 121}, {"atoms": "Si6–F8", "group": "F", "length_ang": 1.681, "bond_order": 0.54, "charge": -0.63, "hydrogen_bonds_accepted": 0, "angle_from_the_leaving_atom": 92}, {"atoms": "Si6–F9", "group": "F", "length_ang": 1.695, "bond_order": 0.51, "charge": -0.61, "hydrogen_bonds_accepted": 1, "angle_from_the_leaving_atom": 90}, {"atoms": "Si6–F10", "group": "F", "length_ang": 1.639, "bond_order": 0.59, "charge": -0.58, "hydrogen_bonds_accepted": 1, "angle_from_the_leaving_atom": 119}]}, {"point": "saddle 2", "what": "Between the two ends of its descents, Si6–O12 forms.", "unstable_mode_per_cm": "57i", "that_mode_mostly_changes": ["Si6–O12"], "free_energy_at_25_C_kJ_per_mol": {"ωB97M-V": -3.5, "PBE0-D3(BJ)": 4.9, "r²SCAN-D4": -6.8, "LC-ωPBE-D3(BJ)": -0.6, "ωB97M-V in C-PCM": 13.5}, "energy_without_thermal_terms_by_ωB97M-V_kJ_per_mol": -68.0, "centre": "Si6", "centre's_charge": 2.05, "centre's_neighbours": [{"atoms": "Si6–O5", "group": "O(Si), which leaves", "length_ang": 1.696, "bond_order": 0.6, "charge": -1.03, "hydrogen_bonds_accepted": 0}, {"atoms": "Si6–F7", "group": "F", "length_ang": 1.641, "bond_order": 0.59, "charge": -0.6, "hydrogen_bonds_accepted": 0, "angle_from_the_leaving_atom": 146}, {"atoms": "Si6–F8", "group": "F", "length_ang": 1.622, "bond_order": 0.6, "charge": -0.6, "hydrogen_bonds_accepted": 0, "angle_from_the_leaving_atom": 107}, {"atoms": "Si6–F9", "group": "F", "length_ang": 1.689, "bond_order": 0.52, "charge": -0.6, "hydrogen_bonds_accepted": 1, "angle_from_the_leaving_atom": 88}, {"atoms": "Si6–F10", "group": "F", "length_ang": 1.681, "bond_order": 0.54, "charge": -0.62, "hydrogen_bonds_accepted": 0, "angle_from_the_leaving_atom": 89}, {"atoms": "Si6–O12", "group": "OH₂", "length_ang": 2.948, "bond_order": 0.05, "charge": -0.69, "hydrogen_bonds_accepted": 1, "angle_from_the_leaving_atom": 74}]}, {"point": "intermediate 2", "what": "an adduct", "molecules": "Si₂H₂O₂F₇⁻ + H₃O⁺ + H₂O", "free_energy_at_25_C_kJ_per_mol": {"ωB97M-V": -8.1, "PBE0-D3(BJ)": 5.2, "r²SCAN-D4": -6.7, "LC-ωPBE-D3(BJ)": -5.3, "ωB97M-V in C-PCM": 18.4}, "energy_without_thermal_terms_by_ωB97M-V_kJ_per_mol": -86.0, "centre": "Si6", "centre's_charge": 1.99, "centre's_neighbours": [{"atoms": "Si6–O5", "group": "O(Si), which leaves", "length_ang": 1.743, "bond_order": 0.52, "charge": -1.04, "hydrogen_bonds_accepted": 0}, {"atoms": "Si6–F7", "group": "F", "length_ang": 1.683, "bond_order": 0.52, "charge": -0.63, "hydrogen_bonds_accepted": 0, "angle_from_the_leaving_atom": 91}, {"atoms": "Si6–F8", "group": "F", "length_ang": 1.665, "bond_order": 0.55, "charge": -0.63, "hydrogen_bonds_accepted": 0, "angle_from_the_leaving_atom": 95}, {"atoms": "Si6–F9", "group": "F", "length_ang": 1.674, "bond_order": 0.54, "charge": -0.63, "hydrogen_bonds_accepted": 0, "angle_from_the_leaving_atom": 171}, {"atoms": "Si6–F10", "group": "F", "length_ang": 1.736, "bond_order": 0.46, "charge": -0.58, "hydrogen_bonds_accepted": 1, "angle_from_the_leaving_atom": 88}, {"atoms": "Si6–O13", "group": "OH₂", "length_ang": 1.936, "bond_order": 0.37, "charge": -0.68, "hydrogen_bonds_accepted": 0, "angle_from_the_leaving_atom": 86}]}, {"point": "held point 1", "what": "No lower saddle was found for this part, in which Si6–O5 breaks and H14 moves from O11 to O5. In its place this is the structure relaxed with O5–Si6 held apart, from which DFT falls to the bonded side when it's let go.", "force_left_on_that_bond_eV_per_ang": 0.03, "free_energy_at_25_C_kJ_per_mol": {"ωB97M-V": 3.5, "PBE0-D3(BJ)": 10.1, "r²SCAN-D4": 2.0, "LC-ωPBE-D3(BJ)": 6.4, "ωB97M-V in C-PCM": 15.2}, "energy_without_thermal_terms_by_ωB97M-V_kJ_per_mol": -57.0, "centre": "Si6", "centre's_charge": 2.09, "centre's_neighbours": [{"atoms": "Si6–O5", "group": "OH(Si), which leaves", "length_ang": 3.369, "bond_order": 0, "charge": -0.93, "hydrogen_bonds_accepted": 0}, {"atoms": "Si6–F7", "group": "F", "length_ang": 1.622, "bond_order": 0.6, "charge": -0.58, "hydrogen_bonds_accepted": 0, "angle_from_the_leaving_atom": 65}, {"atoms": "Si6–F8", "group": "F", "length_ang": 1.61, "bond_order": 0.62, "charge": -0.59, "hydrogen_bonds_accepted": 0, "angle_from_the_leaving_atom": 173}, {"atoms": "Si6–F9", "group": "F", "length_ang": 1.649, "bond_order": 0.58, "charge": -0.62, "hydrogen_bonds_accepted": 0, "angle_from_the_leaving_atom": 91}, {"atoms": "Si6–F10", "group": "F", "length_ang": 1.618, "bond_order": 0.61, "charge": -0.59, "hydrogen_bonds_accepted": 0, "angle_from_the_leaving_atom": 69}, {"atoms": "Si6–O13", "group": "OH₂", "length_ang": 1.848, "bond_order": 0.44, "charge": -0.7, "hydrogen_bonds_accepted": 0, "angle_from_the_leaving_atom": 83}]}, {"point": "the products' complex", "molecules": "SiH₄O₂F₄ + SiHOF₃ + H₂O", "free_energy_at_25_C_kJ_per_mol": {"ωB97M-V": -13.1, "PBE0-D3(BJ)": 2.6, "r²SCAN-D4": -11.3, "LC-ωPBE-D3(BJ)": -7.1, "ωB97M-V in C-PCM": 3.0}, "energy_without_thermal_terms_by_ωB97M-V_kJ_per_mol": -84.3, "centre": "Si6", "centre's_charge": 2.01, "centre's_neighbours": [{"atoms": "Si6–O5", "group": "OH(Si), which leaves", "length_ang": 3.68, "bond_order": 0, "charge": -0.9, "hydrogen_bonds_accepted": 1}, {"atoms": "Si6–F7", "group": "F", "length_ang": 1.663, "bond_order": 0.55, "charge": -0.6, "hydrogen_bonds_accepted": 0}, {"atoms": "Si6–F8", "group": "F", "length_ang": 1.659, "bond_order": 0.56, "charge": -0.62, "hydrogen_bonds_accepted": 0}, {"atoms": "Si6–F9", "group": "F", "length_ang": 1.689, "bond_order": 0.5, "charge": -0.6, "hydrogen_bonds_accepted": 1}, {"atoms": "Si6–F10", "group": "F", "length_ang": 1.656, "bond_order": 0.55, "charge": -0.63, "hydrogen_bonds_accepted": 0}, {"atoms": "Si6–O11", "group": "OH₂", "length_ang": 1.923, "bond_order": 0.37, "charge": -0.67, "hydrogen_bonds_accepted": 0}, {"atoms": "Si6–O12", "group": "OH₂", "length_ang": 1.851, "bond_order": 0.43, "charge": -0.7, "hydrogen_bonds_accepted": 0}]}], "barrier": {"at_25_C_kJ_per_mol": {"ωB97M-V": 22.7, "PBE0-D3(BJ)": 30.9, "r²SCAN-D4": 21.7, "LC-ωPBE-D3(BJ)": 28.9, "ωB97M-V in C-PCM": 29.0}, "range_over_the_methods_kJ_per_mol": 9.2, "that_range_as_percent_of_ωB97M-V's_barrier": 41, "by_ωB97M-V_it_runs": "from the separate reactants to saddle 1", "its_parts_by_ωB97M-V_kJ_per_mol": {"energy_in_a_vacuum": 5.6, "the_continuum": -35.8, "zero_point_energy": -0.3, "thermal_enthalpy": 1.0, "minus_T_times_entropy": 52.1}, "the_same_rise_by_the_structures'_B3LYP-D4_kJ_per_mol": 17.0}, "rates": [{"celsius": 25, "barrier_by_ωB97M-V_kJ_per_mol": 22.7, "log10_of_the_rate_per_second_with_1_mol_per_L_of_etchant": {"ωB97M-V": 8.8, "PBE0-D3(BJ)": 7.4, "r²SCAN-D4": 9.0, "LC-ωPBE-D3(BJ)": 7.7, "ωB97M-V in C-PCM": 7.7}, "log10_of_the_dilute_rate_constant_from_the_separate_reactants_by_ωB97M-V_L_per_mol_s": 8.8}, {"celsius": 80, "barrier_by_ωB97M-V_kJ_per_mol": 32.9, "log10_of_the_rate_per_second_with_1_mol_per_L_of_etchant": {"ωB97M-V": 8.0, "PBE0-D3(BJ)": 6.8, "r²SCAN-D4": 8.7, "LC-ωPBE-D3(BJ)": 7.1, "ωB97M-V in C-PCM": 7.1}}], "another_path": {"mechanism": "associative: the centre takes a new group, and the bond breaks afterwards", "points": ["the reactants' complex", {"point": "held point 2", "what": "No lower saddle was found for this part, in which Si6–O12 forms. In its place this is the structure relaxed with Si6–O12 held apart, from which DFT falls to the bonded side when it's let go.", "force_left_on_that_bond_eV_per_ang": 0.02, "free_energy_at_25_C_kJ_per_mol": {"ωB97M-V": 26.2, "PBE0-D3(BJ)": 33.8, "r²SCAN-D4": 25.2, "LC-ωPBE-D3(BJ)": 32.0, "ωB97M-V in C-PCM": 27.6}, "energy_without_thermal_terms_by_ωB97M-V_kJ_per_mol": -25.3, "centre": "Si6", "centre's_charge": 2.16, "centre's_neighbours": [{"atoms": "Si6–O5", "group": "O(Si), which leaves", "length_ang": 1.587, "bond_order": 0.73, "charge": -1.02, "hydrogen_bonds_accepted": 0}, {"atoms": "Si6–F7", "group": "F", "length_ang": 1.575, "bond_order": 0.68, "charge": -0.56, "hydrogen_bonds_accepted": 0, "angle_from_the_leaving_atom": 114}, {"atoms": "Si6–F8", "group": "F", "length_ang": 1.582, "bond_order": 0.67, "charge": -0.56, "hydrogen_bonds_accepted": 0, "angle_from_the_leaving_atom": 110}, {"atoms": "Si6–F9", "group": "F", "length_ang": 1.579, "bond_order": 0.67, "charge": -0.56, "hydrogen_bonds_accepted": 0, "angle_from_the_leaving_atom": 110}, {"atoms": "Si6–O12", "group": "OH₂", "length_ang": 3.369, "bond_order": 0, "charge": -0.77, "hydrogen_bonds_accepted": 1, "angle_from_the_leaving_atom": 70}]}, {"point": "intermediate 3", "what": "an adduct", "molecules": "Si₂H₂O₂F₆ + HF + 2 H₂O", "free_energy_at_25_C_kJ_per_mol": {"ωB97M-V": 6.6, "PBE0-D3(BJ)": 8.0, "r²SCAN-D4": 0.5, "LC-ωPBE-D3(BJ)": 4.0, "ωB97M-V in C-PCM": 17.8}, "energy_without_thermal_terms_by_ωB97M-V_kJ_per_mol": -46.3, "centre": "Si6", "centre's_charge": 2.06, "centre's_neighbours": [{"atoms": "Si6–O5", "group": "O(Si), which leaves", "length_ang": 1.668, "bond_order": 0.63, "charge": -1.02, "hydrogen_bonds_accepted": 0}, {"atoms": "Si6–F7", "group": "F", "length_ang": 1.659, "bond_order": 0.54, "charge": -0.63, "hydrogen_bonds_accepted": 0, "angle_from_the_leaving_atom": 92}, {"atoms": "Si6–F8", "group": "F", "length_ang": 1.622, "bond_order": 0.62, "charge": -0.59, "hydrogen_bonds_accepted": 0, "angle_from_the_leaving_atom": 118}, {"atoms": "Si6–F9", "group": "F", "length_ang": 1.697, "bond_order": 0.5, "charge": -0.62, "hydrogen_bonds_accepted": 1, "angle_from_the_leaving_atom": 91}, {"atoms": "Si6–O12", "group": "OH₂", "length_ang": 1.718, "bond_order": 0.57, "charge": -0.72, "hydrogen_bonds_accepted": 0, "angle_from_the_leaving_atom": 120}], "imaginary_modes_counted_as_real_per_cm": ["76i"]}, {"point": "saddle 3", "what": "Between the two ends of its descents, Si6–F10 forms and H18 moves from F10 to O12.", "unstable_mode_per_cm": "45i", "that_mode_mostly_changes": ["Si6–F10"], "free_energy_at_25_C_kJ_per_mol": {"ωB97M-V": 21.6, "PBE0-D3(BJ)": 30.0, "r²SCAN-D4": 22.2, "LC-ωPBE-D3(BJ)": 23.8, "ωB97M-V in C-PCM": 30.4}, "energy_without_thermal_terms_by_ωB97M-V_kJ_per_mol": -41.8, "centre": "Si6", "centre's_charge": 2.05, "centre's_neighbours": [{"atoms": "Si6–O5", "group": "O(Si), which leaves", "length_ang": 1.666, "bond_order": 0.63, "charge": -1.03, "hydrogen_bonds_accepted": 0}, {"atoms": "Si6–F7", "group": "F", "length_ang": 1.624, "bond_order": 0.61, "charge": -0.59, "hydrogen_bonds_accepted": 0, "angle_from_the_leaving_atom": 140}, {"atoms": "Si6–F8", "group": "F", "length_ang": 1.613, "bond_order": 0.61, "charge": -0.59, "hydrogen_bonds_accepted": 0, "angle_from_the_leaving_atom": 111}, {"atoms": "Si6–F9", "group": "F", "length_ang": 1.66, "bond_order": 0.56, "charge": -0.61, "hydrogen_bonds_accepted": 0, "angle_from_the_leaving_atom": 92}, {"atoms": "Si6–F10", "group": "FH", "length_ang": 3.1, "bond_order": 0.03, "charge": -0.57, "hydrogen_bonds_accepted": 0, "angle_from_the_leaving_atom": 71}, {"atoms": "Si6–O13", "group": "OH₂", "length_ang": 1.842, "bond_order": 0.44, "charge": -0.69, "hydrogen_bonds_accepted": 0, "angle_from_the_leaving_atom": 85}], "other_changing_bonds": [{"atoms": "F10–H18", "length_ang": 0.996, "bond_order": 0.58}, {"atoms": "O12–H18", "length_ang": 1.459, "bond_order": 0.23}]}, "intermediate 2", "held point 1", "the products' complex"], "barrier_at_25_C_kJ_per_mol": {"ωB97M-V": 26.2, "PBE0-D3(BJ)": 33.8, "r²SCAN-D4": 25.2, "LC-ωPBE-D3(BJ)": 32.0, "ωB97M-V in C-PCM": 30.4}}, "other_minima": [{"point": "intermediate 4", "what": "an adduct", "molecules": "Si₂HO₂F₆⁻ + HF + H₃O⁺ + H₂O", "free_energy_at_25_C_kJ_per_mol": {"ωB97M-V": 8.6, "PBE0-D3(BJ)": 8.1, "r²SCAN-D4": 1.3, "LC-ωPBE-D3(BJ)": 4.9, "ωB97M-V in C-PCM": 24.5}, "energy_without_thermal_terms_by_ωB97M-V_kJ_per_mol": -51.8, "centre": "Si6", "centre's_charge": 2.03, "centre's_neighbours": [{"atoms": "Si6–O5", "group": "O(Si), which leaves", "length_ang": 1.677, "bond_order": 0.62, "charge": -1.02, "hydrogen_bonds_accepted": 0}, {"atoms": "Si6–F7", "group": "F", "length_ang": 1.626, "bond_order": 0.62, "charge": -0.59, "hydrogen_bonds_accepted": 0, "angle_from_the_leaving_atom": 118}, {"atoms": "Si6–F8", "group": "F", "length_ang": 1.7, "bond_order": 0.49, "charge": -0.61, "hydrogen_bonds_accepted": 1, "angle_from_the_leaving_atom": 89}, {"atoms": "Si6–F9", "group": "F", "length_ang": 1.693, "bond_order": 0.52, "charge": -0.63, "hydrogen_bonds_accepted": 0, "angle_from_the_leaving_atom": 91}, {"atoms": "Si6–O12", "group": "OH", "length_ang": 1.678, "bond_order": 0.66, "charge": -0.83, "hydrogen_bonds_accepted": 1, "angle_from_the_leaving_atom": 121}]}, {"point": "intermediate 5", "what": "an adduct", "molecules": "Si₂H₃O₂F₇ + 2 H₂O", "free_energy_at_25_C_kJ_per_mol": {"ωB97M-V": -6.1, "PBE0-D3(BJ)": 6.3, "r²SCAN-D4": -7.9, "LC-ωPBE-D3(BJ)": -2.1, "ωB97M-V in C-PCM": 10.3}, "energy_without_thermal_terms_by_ωB97M-V_kJ_per_mol": -74.3, "centre": "Si6", "centre's_charge": 2.02, "centre's_neighbours": [{"atoms": "Si6–O5", "group": "OH(Si), which leaves", "length_ang": 2.011, "bond_order": 0.3, "charge": -0.87, "hydrogen_bonds_accepted": 0}, {"atoms": "Si6–F7", "group": "F", "length_ang": 1.679, "bond_order": 0.51, "charge": -0.61, "hydrogen_bonds_accepted": 0, "angle_from_the_leaving_atom": 82}, {"atoms": "Si6–F8", "group": "F", "length_ang": 1.657, "bond_order": 0.56, "charge": -0.62, "hydrogen_bonds_accepted": 0, "angle_from_the_leaving_atom": 87}, {"atoms": "Si6–F9", "group": "F", "length_ang": 1.646, "bond_order": 0.57, "charge": -0.62, "hydrogen_bonds_accepted": 0, "angle_from_the_leaving_atom": 176}, {"atoms": "Si6–F10", "group": "F", "length_ang": 1.652, "bond_order": 0.55, "charge": -0.63, "hydrogen_bonds_accepted": 0, "angle_from_the_leaving_atom": 85}, {"atoms": "Si6–O13", "group": "OH₂", "length_ang": 1.853, "bond_order": 0.43, "charge": -0.7, "hydrogen_bonds_accepted": 0, "angle_from_the_leaving_atom": 86}]}], "ways_into_side_wells": [{"from": "intermediate 3", "to": "intermediate 4", "point": "saddle 4", "what": "Between the two ends of its descents, H16 moves from O12 to O11.", "unstable_mode_per_cm": "67i", "that_mode_mostly_changes": ["O11–H16", "O12–H16"], "free_energy_at_25_C_kJ_per_mol": {"ωB97M-V": 23.6, "PBE0-D3(BJ)": 23.8, "r²SCAN-D4": 16.9, "LC-ωPBE-D3(BJ)": 20.2, "ωB97M-V in C-PCM": 35.7}, "energy_without_thermal_terms_by_ωB97M-V_kJ_per_mol": -36.4, "centre": "Si6", "centre's_charge": 2.06, "centre's_neighbours": [{"atoms": "Si6–O5", "group": "O(Si), which leaves", "length_ang": 1.644, "bond_order": 0.63, "charge": -1.03, "hydrogen_bonds_accepted": 0}, {"atoms": "Si6–F7", "group": "F", "length_ang": 1.642, "bond_order": 0.6, "charge": -0.6, "hydrogen_bonds_accepted": 0, "angle_from_the_leaving_atom": 104}, {"atoms": "Si6–F8", "group": "F", "length_ang": 1.663, "bond_order": 0.55, "charge": -0.59, "hydrogen_bonds_accepted": 1, "angle_from_the_leaving_atom": 102}, {"atoms": "Si6–F9", "group": "F", "length_ang": 1.649, "bond_order": 0.58, "charge": -0.61, "hydrogen_bonds_accepted": 0, "angle_from_the_leaving_atom": 104}, {"atoms": "Si6–O12", "group": "OH₂", "length_ang": 1.777, "bond_order": 0.51, "charge": -0.72, "hydrogen_bonds_accepted": 0, "angle_from_the_leaving_atom": 103}], "other_changing_bonds": [{"atoms": "O11–H16", "length_ang": 1.352, "bond_order": 0.29}, {"atoms": "O12–H16", "length_ang": 1.098, "bond_order": 0.53}]}, {"from": "intermediate 2", "to": "intermediate 4", "point": "saddle 5", "what": "Between the two ends of its descents, Si6–F10 breaks, H16 moves from O12 to O11 and H19 moves from O13 to F10.", "unstable_mode_per_cm": "61i", "that_mode_mostly_changes": ["Si6–F10"], "free_energy_at_25_C_kJ_per_mol": {"ωB97M-V": 20.1, "PBE0-D3(BJ)": 28.3, "r²SCAN-D4": 17.3, "LC-ωPBE-D3(BJ)": 22.7, "ωB97M-V in C-PCM": 33.4}, "energy_without_thermal_terms_by_ωB97M-V_kJ_per_mol": -41.8, "centre": "Si6", "centre's_charge": 2.04, "centre's_neighbours": [{"atoms": "Si6–O5", "group": "O(Si), which leaves", "length_ang": 1.683, "bond_order": 0.62, "charge": -1.01, "hydrogen_bonds_accepted": 0}, {"atoms": "Si6–F7", "group": "F", "length_ang": 1.66, "bond_order": 0.55, "charge": -0.62, "hydrogen_bonds_accepted": 0, "angle_from_the_leaving_atom": 90}, {"atoms": "Si6–F8", "group": "F", "length_ang": 1.618, "bond_order": 0.61, "charge": -0.6, "hydrogen_bonds_accepted": 0, "angle_from_the_leaving_atom": 106}, {"atoms": "Si6–F9", "group": "F", "length_ang": 1.658, "bond_order": 0.55, "charge": -0.62, "hydrogen_bonds_accepted": 0, "angle_from_the_leaving_atom": 91}, {"atoms": "Si6–F10", "group": "FH", "length_ang": 2.807, "bond_order": 0.05, "charge": -0.53, "hydrogen_bonds_accepted": 0, "angle_from_the_leaving_atom": 73}, {"atoms": "Si6–O12", "group": "OH₂", "length_ang": 1.768, "bond_order": 0.53, "charge": -0.71, "hydrogen_bonds_accepted": 0, "angle_from_the_leaving_atom": 149}], "other_changing_bonds": [{"atoms": "F10–H19", "length_ang": 0.99, "bond_order": 0.59}, {"atoms": "O11–H16", "length_ang": 1.376, "bond_order": 0.28}, {"atoms": "O12–H16", "length_ang": 1.084, "bond_order": 0.55}, {"atoms": "O13–H19", "length_ang": 1.487, "bond_order": 0.21}]}, {"from": "intermediate 2", "to": "intermediate 5", "point": "saddle 6", "what": "Between the two ends of its descents, H18 moves from O12 to O5.", "unstable_mode_per_cm": "384i", "that_mode_mostly_changes": ["O12–H18", "O5–H18"], "free_energy_at_25_C_kJ_per_mol": {"ωB97M-V": -7.3, "PBE0-D3(BJ)": 4.4, "r²SCAN-D4": -11.0, "LC-ωPBE-D3(BJ)": -5.1, "ωB97M-V in C-PCM": 14.1}, "energy_without_thermal_terms_by_ωB97M-V_kJ_per_mol": -70.5, "note": "By ωB97M-V, with the thermal terms, it lies under a neighbouring minimum, and so is no barrier from that side.", "centre": "Si6", "centre's_charge": 2.01, "centre's_neighbours": [{"atoms": "Si6–O5", "group": "OH(Si), which leaves", "length_ang": 1.919, "bond_order": 0.37, "charge": -0.92, "hydrogen_bonds_accepted": 0}, {"atoms": "Si6–F7", "group": "F", "length_ang": 1.686, "bond_order": 0.51, "charge": -0.62, "hydrogen_bonds_accepted": 0, "angle_from_the_leaving_atom": 84}, {"atoms": "Si6–F8", "group": "F", "length_ang": 1.662, "bond_order": 0.55, "charge": -0.63, "hydrogen_bonds_accepted": 0, "angle_from_the_leaving_atom": 89}, {"atoms": "Si6–F9", "group": "F", "length_ang": 1.657, "bond_order": 0.56, "charge": -0.63, "hydrogen_bonds_accepted": 0, "angle_from_the_leaving_atom": 176}, {"atoms": "Si6–F10", "group": "F", "length_ang": 1.66, "bond_order": 0.54, "charge": -0.63, "hydrogen_bonds_accepted": 0, "angle_from_the_leaving_atom": 87}, {"atoms": "Si6–O13", "group": "OH₂", "length_ang": 1.874, "bond_order": 0.41, "charge": -0.7, "hydrogen_bonds_accepted": 0, "angle_from_the_leaving_atom": 87}], "other_changing_bonds": [{"atoms": "O5–H18", "length_ang": 1.199, "bond_order": 0.41}, {"atoms": "O12–H18", "length_ang": 1.216, "bond_order": 0.4}]}], "net_reaction": {"about": "That bond's reaction with the neutral reagent, between separate molecules in the continuum with no explicit water, each at 1 mol/L but for water, which is pure. Against eight measured equilibria, ωB97M-V's net reactions are 28 kJ/mol (109%) too favourable for the four in which HF replaces a borate's OH, and 6 (47%) off on average for the rest. Against the NBS tables (Wagman et al., J. Phys. Chem. Ref. Data 11, Suppl. 2, 1982), ωB97M-V in SMD hydrates a lone HF 14 kJ/mol (43%) too weakly, and a water 4 kJ/mol (16%) too strongly, which by itself makes the side with HF too high.", "smiles": "F + F[Si](F)(F)O[Si](F)(F)F >> F[Si](F)(F)F + O[Si](F)(F)F", "free_energy_at_25_C_kJ_per_mol": {"ωB97M-V": -27.0, "PBE0-D3(BJ)": -25.4, "r²SCAN-D4": -29.6, "LC-ωPBE-D3(BJ)": -23.5, "CCSD(T)": -25.7, "ωB97M-V in C-PCM": -23.8}, "energy_without_thermal_terms_by_ωB97M-V_kJ_per_mol": -19.3}, "other_saddles_or_held_points": {"about": "These are the structures' own B3LYP-D4 energies, with no thermal terms, above the reactants' complex. None is on the paths above.", "list": [{"between": ["the products' complex", "intermediate 5"], "is_a_saddle": true, "energy_kJ_per_mol": -17.4, "changing_bonds_ang": ["O–Si 2.71", "O–H 1.12", "O–H 1.30"]}]}, "starts_in_the_search": 8692, "series": ["SiF₃ bound to another Si through O, in which what changes is the group that leaves", "SiF₃–OSiF₃ with each etchant"], "structures_ang": {"the separate cluster": ["F -2.474 0.191 0.785", "Si -1.164 -0.685 0.840", "F -0.711 -0.803 2.345", "F -1.514 -2.130 0.315", "O -0.014 -0.032 -0.045", "Si 1.161 0.679 -0.849", "F 1.416 -0.051 -2.223", "F 2.501 0.647 -0.019", "F 0.798 2.184 -1.148"], "the reactants' complex": ["F 1.830 -0.497 -0.576", "Si 1.092 -1.801 -0.086", "F 1.080 -2.858 -1.263", "F 2.026 -2.443 1.025", "O -0.379 -1.624 0.506", "Si -1.509 -0.980 1.425", "F -1.732 0.563 1.185", "F -2.881 -1.675 1.036", "F -1.314 -1.269 2.965", "F 0.910 0.197 2.104", "O -0.310 2.084 -1.299", "O 1.145 2.273 0.917", "O -0.493 -0.534 -2.143", "H 1.007 1.097 1.611", "H 0.067 2.580 -2.042", "H -0.386 1.153 -1.621", "H 0.777 3.011 1.428", "H 0.603 2.223 0.074", "H -0.132 -0.633 -3.038", "H -1.402 -0.869 -2.209"], "saddle 1": ["F -0.157 1.823 0.650", "Si -1.266 0.939 1.341", "F -2.677 1.575 1.014", "F -1.078 1.142 2.905", "O -1.293 -0.622 1.001", "Si -0.500 -2.017 0.920", "F -0.088 -2.681 2.298", "F -1.624 -3.029 0.395", "F 0.605 -2.158 -0.205", "F 1.191 -0.521 1.707", "O 2.598 0.304 0.020", "O 1.187 0.329 -2.154", "O -1.474 0.658 -1.570", "H 1.886 -0.105 0.894", "H 2.880 1.208 0.234", "H 2.053 0.362 -0.840", "H 1.424 1.034 -2.775", "H 0.222 0.454 -1.970", "H -2.029 -0.100 -1.814", "H -1.859 1.407 -2.052"], "intermediate 1": ["F -1.327 0.643 2.578", "Si -1.863 0.008 1.229", "F -2.294 1.208 0.287", "F -3.197 -0.765 1.605", "O -0.762 -0.938 0.597", "Si -0.476 -1.892 -0.742", "F -0.744 -3.493 -0.700", "F -2.033 -1.632 -1.320", "F 1.108 -2.158 -0.197", "F 0.137 -1.198 -2.093", "O 2.393 -0.113 1.076", "O 0.873 1.787 0.488", "O 0.409 1.631 -1.990", "H 1.530 1.003 0.755", "H 0.315 0.686 -2.216", "H 2.407 -0.274 2.033", "H 0.682 1.742 -0.539", "H 1.984 -0.914 0.680", "H -0.446 2.033 -2.213", "H 1.305 2.637 0.684"], "saddle 2": ["F 1.401 -3.074 -1.417", "Si 0.285 -2.017 -1.013", "F -0.575 -2.696 0.136", "F -0.678 -1.900 -2.271", "O 0.852 -0.591 -0.643", "Si 1.953 0.076 0.462", "F 2.154 0.732 1.952", "F 3.402 0.121 -0.267", "F 1.458 1.599 -0.076", "F 2.147 -1.445 1.149", "O -0.779 1.898 -1.605", "O -0.666 0.053 1.815", "O -2.178 0.407 -0.190", "H -1.630 0.276 0.678", "H 0.086 1.862 -1.139", "H -1.051 2.830 -1.588", "H -0.684 0.756 2.484", "H -0.825 -0.772 2.302", "H -1.636 1.083 -0.810", "H -3.037 0.803 0.041"], "intermediate 2": ["F -2.203 -0.808 -2.046", "Si -2.121 0.276 -0.881", "F -3.043 1.483 -1.358", "F -2.882 -0.383 0.354", "O -0.629 0.661 -0.597", "Si 0.235 1.754 0.450", "F -1.196 2.195 1.219", "F 0.183 3.032 -0.617", "F 1.148 2.575 1.587", "F 1.704 1.164 -0.263", "O 0.442 -2.225 0.553", "O 1.771 -1.129 -1.316", "O 0.349 0.263 1.680", "H 1.756 -0.171 -0.979", "H -0.409 -2.637 0.324", "H 0.933 -2.896 1.058", "H 1.311 -1.155 -2.176", "H 1.216 -1.669 -0.631", "H 0.365 -0.658 1.308", "H 1.069 0.328 2.330"], "held point 1": ["F 1.804 -1.666 -0.741", "Si 1.414 -2.109 0.736", "F 2.703 -1.920 1.641", "F 1.185 -3.683 0.635", "O 0.186 -1.335 1.361", "Si 0.851 1.925 0.838", "F 2.131 0.933 0.745", "F 1.218 3.433 0.407", "F 1.083 2.152 2.455", "F -0.733 1.673 1.048", "O -2.140 -1.207 0.317", "O -1.737 0.591 -1.760", "O 0.527 1.470 -0.923", "H -0.747 -1.304 0.936", "H -2.080 -0.614 -0.467", "H -2.444 -2.062 -0.025", "H -1.680 0.205 -2.650", "H -2.409 1.292 -1.824", "H 1.243 1.096 -1.465", "H -0.376 1.130 -1.263"], "the products' complex": ["F 2.249 -2.036 -1.813", "Si 1.767 -0.625 -2.349", "F 2.125 -0.590 -3.896", "F 2.685 0.486 -1.689", "O 0.200 -0.361 -2.224", "Si -0.148 -0.659 1.427", "F 1.265 -0.618 0.552", "F -0.104 -2.303 1.650", "F -1.105 -0.796 0.042", "F 0.553 -0.327 2.890", "O -1.826 -0.612 2.366", "O -0.368 1.168 1.228", "O -0.532 2.276 -1.074", "H -0.448 1.597 0.297", "H -2.581 -1.053 1.937", "H -1.809 -0.905 3.294", "H -0.397 1.588 -1.752", "H 0.200 1.729 1.780", "H -1.414 2.641 -1.252", "H -0.310 -0.599 -1.413"], "held point 2": ["F -2.139 -0.001 -0.500", "Si -1.347 -1.350 -0.685", "F -1.437 -1.799 -2.199", "F -2.140 -2.475 0.101", "O 0.169 -1.305 -0.194", "Si 1.535 -1.538 0.580", "F 1.716 -0.616 1.844", "F 1.635 -3.034 1.082", "F 2.755 -1.280 -0.389", "F -1.302 -0.686 2.240", "O -0.031 0.730 -2.283", "O 1.140 1.749 -0.046", "O -0.533 1.613 2.028", "H -0.994 0.272 2.158", "H -0.639 1.300 -2.780", "H 0.604 0.411 -2.943", "H 0.723 1.461 -0.894", "H 1.493 2.634 -0.219", "H 0.067 1.701 1.232", "H -1.277 2.213 1.868"], "intermediate 3": ["F -2.194 0.134 3.094", "Si -1.744 1.193 2.004", "F -2.679 0.984 0.741", "F -2.088 2.624 2.592", "O -0.200 1.113 1.653", "Si 0.905 0.027 1.035", "F 2.110 1.167 1.041", "F 1.727 -0.912 2.071", "F -0.291 -1.170 0.904", "F -0.246 -1.547 -2.295", "O 2.766 1.136 -2.048", "O 1.129 -0.107 -0.663", "O -2.114 -2.171 -0.937", "H -1.792 -1.866 -0.066", "H 2.609 2.095 -2.030", "H 1.846 0.453 -1.220", "H 0.588 -0.700 -1.266", "H 3.676 1.020 -1.726", "H -1.095 -1.828 -1.762", "H -2.912 -1.646 -1.123"], "saddle 3": ["F -1.071 2.404 2.410", "Si 0.008 1.555 1.614", "F 1.078 2.588 1.071", "F 0.731 0.646 2.690", "O -0.646 0.659 0.484", "Si -1.640 0.749 -0.850", "F -1.543 0.768 -2.471", "F -3.182 0.532 -0.429", "F -1.658 2.409 -0.801", "F 1.302 0.980 -1.798", "O 0.407 -2.251 0.494", "O 2.277 -0.267 0.077", "O -1.339 -1.062 -0.986", "H -0.664 -1.549 -0.394", "H 0.132 -2.302 1.426", "H 1.719 -1.063 0.241", "H 3.173 -0.595 -0.096", "H 1.724 0.466 -1.057", "H 0.597 -3.166 0.228", "H -1.405 -1.501 -1.851"], "intermediate 4": ["F -3.780 1.674 0.569", "Si -2.766 0.459 0.664", "F -3.043 -0.248 2.056", "F -3.186 -0.580 -0.460", "O -1.246 0.891 0.577", "Si -0.186 1.559 -0.536", "F 0.135 3.149 -0.421", "F 1.103 1.231 0.523", "F -1.456 1.879 -1.610", "F 1.781 -2.485 0.679", "O 2.366 -1.130 -1.370", "O 0.571 0.592 -1.680", "O 1.001 -0.855 2.205", "H 0.974 -0.020 1.680", "H 2.384 -1.700 -2.161", "H 1.617 -0.407 -1.499", "H 0.108 0.497 -2.528", "H 2.132 -1.711 -0.566", "H 1.402 -1.769 1.394", "H 0.086 -1.026 2.485"], "intermediate 5": ["F -2.083 2.106 -1.737", "Si -1.830 0.675 -1.124", "F -2.857 0.438 0.052", "F -2.192 -0.379 -2.250", "O -0.287 0.426 -0.704", "Si 0.675 1.547 0.661", "F -0.848 2.236 0.821", "F 1.079 2.570 -0.579", "F 1.372 2.443 1.852", "F 1.960 0.547 0.380", "O 0.306 -2.182 1.242", "O 0.931 -1.613 -1.465", "O 0.119 0.274 1.886", "H 1.849 -1.444 -1.735", "H 0.602 -2.193 0.307", "H 0.995 -2.651 1.740", "H 0.511 -2.075 -2.211", "H 0.243 -0.411 -1.079", "H 0.206 -0.729 1.648", "H -0.751 0.415 2.295"], "saddle 4": ["F -3.660 0.021 0.455", "Si -2.139 -0.405 0.594", "F -1.960 -0.938 2.073", "F -1.928 -1.628 -0.391", "O -1.174 0.803 0.297", "Si -0.215 1.764 -0.630", "F -0.228 3.214 0.142", "F 1.288 1.478 0.024", "F -1.236 2.382 -1.766", "F 0.840 -2.036 1.049", "O 1.616 -1.359 -1.437", "O 0.339 0.675 -1.919", "O 1.533 -0.094 2.304", "H 1.515 0.629 1.645", "H 1.395 -2.063 -2.069", "H 0.919 -0.236 -1.720", "H -0.234 0.555 -2.696", "H 1.330 -1.688 -0.550", "H 1.118 -1.230 1.612", "H 0.884 0.156 2.983"], "saddle 5": ["F -1.414 1.344 3.870", "Si -1.372 1.094 2.298", "F -1.842 -0.410 2.099", "F -2.518 2.019 1.705", "O 0.062 1.430 1.750", "Si 1.241 1.119 0.590", "F 1.031 2.636 -0.051", "F 2.663 1.400 1.308", "F 1.163 -0.508 0.901", "F -1.253 0.611 -0.593", "O 1.301 -1.613 -2.016", "O 1.650 0.625 -1.058", "O -1.317 -1.795 -1.171", "H -1.495 -2.354 -0.395", "H 1.876 -2.287 -1.618", "H 1.529 -0.375 -1.458", "H 1.627 1.293 -1.764", "H 0.380 -1.848 -1.752", "H -1.314 -0.350 -0.820", "H -1.998 -2.029 -1.825"], "saddle 6": ["F -2.133 2.039 -1.727", "Si -1.823 0.636 -1.068", "F -2.842 0.413 0.122", "F -2.193 -0.457 -2.161", "O -0.281 0.413 -0.673", "Si 0.670 1.509 0.583", "F -0.824 2.260 0.801", "F 1.089 2.523 -0.664", "F 1.411 2.417 1.754", "F 1.962 0.497 0.338", "O 0.213 -2.214 1.279", "O 0.968 -1.478 -1.506", "O 0.129 0.282 1.892", "H 1.888 -1.231 -1.711", "H 0.569 -2.276 0.373", "H 0.829 -2.719 1.832", "H 0.587 -1.848 -2.323", "H 0.342 -0.507 -1.125", "H 0.169 -0.717 1.669", "H -0.728 0.459 2.314"]}, "run_times": ["search by a learned potential (OrbMol-v2) plus a model of solvation, 4 runs (11 to 20 atoms): 125 to 1,361 s each on 16 vCPUs (AMD EPYC, Intel Xeon).", "convergence of saddles, with the descents to their ends, by B3LYP-D4 in C-PCM water, in PySCF, 11 runs (20 atoms): 305 to 690 s each on 8 vCPUs (AMD EPYC, Intel Xeon).", "relaxation of the lowest candidates by B3LYP-D4 in C-PCM water, in PySCF, 10 runs (20 atoms): 56 to 480 s each on 8 vCPUs (AMD EPYC, Intel Xeon).", "vibrations by B3LYP-D4 in C-PCM water, in PySCF, 16 runs (20 atoms): 318 to 654 s each on 16 vCPUs (AMD EPYC, Intel Xeon).", "def2-TZVPD single points in PySCF, in four functionals in SMD water, and in ωB97M-V also in C-PCM and a vacuum, 23 runs (2 to 20 atoms): 11 to 991 s each on 4 vCPUs (AMD EPYC, Intel Xeon).", "search by a learned potential (OrbMol-v2) plus a model of solvation, 4 runs (2 to 9 atoms): 11 to 93 s each on 4 vCPUs (AMD EPYC, Intel Xeon).", "relaxation of the lowest candidates by B3LYP-D4 in C-PCM water, in PySCF, 9 runs (2 to 11 atoms): 12 to 391 s each on 4 vCPUs (AMD EPYC, Intel Xeon).", "vibrations by B3LYP-D4 in C-PCM water, in PySCF, 6 runs (2 to 11 atoms): 7 to 152 s each on 4 vCPUs (AMD EPYC, Intel Xeon)."]}